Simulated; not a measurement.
{"series": "The cleavage of MnP-type crystals on (0 1 0)", "what_changes": "the crystal", "about": "These values are gathered from the members' own records, and the series may have further members that aren't given here. A pair of members is compared in the methods that have both. The methods disagree on it if two put it in opposite orders, each by more than any stated margin, and it's otherwise too close to tell if one is within that margin. Signs are counted likewise. A percentage is null where the mean size is within the margin. Agreement between methods doesn't show that they're right.", "quantities": [{"quantity": "the lowest relaxed work of separation, in J/m²", "methods_and_checks": ["The work of separation is the energy to part the crystal at a cut, per unit area, and so is the sum of the two new faces' energies. The rigid one moves the two sides apart with no atom relaxed, and the traction is its slope with the opening. r²SCAN relaxed a member in VASP 6.6.1 (a patched build), and any other functional is a single point on its structures, strained to its own lattice but for HSE06 and r²SCAN+rVV10. The main method missed its check against published measurements, most of them taken from abstracts or at second hand: Griffith's toughness was off by 64% (1.3 MPa√m) at the median of 12 measured planes of metallic crystals, and too low in 9, as plastic flow adds to the real one, and the order was right in 60% of the pairs whose measurements differ by over 30%. The plane of lowest toughness was one that is seen to cleave most readily in 36 of 47 crystals."], "members": [{"member": "NiSi", "note": "No wider cell was searched.", "r2SCAN": 4.07, "PBEsol": 4.33, "RPBE": 3.29, "r2SCAN+rVV10": 4.61}, {"member": "IrSi", "note": "No wider cell was searched. From either of two starts, a single point for PBEsol's value kept under half the moments of the state that it repeats, so it may be another magnetic state's. From either of two starts, a single point for RPBE's value kept under half the moments of the state that it repeats, so it may be another magnetic state's. r²SCAN gave the host's atoms at the faces moments of up to 0.25 μB, though the crystal isn't a magnet. It tends to overstate metals' magnetism.", "r2SCAN": 4.13, "PBEsol": 4.34, "RPBE": 3.4, "r2SCAN+rVV10": 4.76}], "agreement": {"margin": 0.03, "all methods": {"on_each_member's_sign": {"agree": 2, "disagree": 0}, "on_each_pair's_order": {"agree": 0, "disagree": 0, "too_close_to_tell": 1}}, "PBEsol against r2SCAN": {"on_each_member's_sign": {"agree": 2, "disagree": 0}, "on_each_pair's_order": {"agree": 0, "disagree": 0, "too_close_to_tell": 1}, "mean_difference": 0.235, "mean_absolute_difference_as_percent_of_the_mean_size": 5.7, "mean_absolute_difference_in_changes_between_members_as_percent_of_their_mean_size": 83.3}, "RPBE against r2SCAN": {"on_each_member's_sign": {"agree": 2, "disagree": 0}, "on_each_pair's_order": {"agree": 1, "disagree": 0}, "mean_difference": -0.755, "mean_absolute_difference_as_percent_of_the_mean_size": 18.4, "mean_absolute_difference_in_changes_between_members_as_percent_of_their_mean_size": 83.3}, "r2SCAN+rVV10 against r2SCAN": {"on_each_member's_sign": {"agree": 2, "disagree": 0}, "on_each_pair's_order": {"agree": 1, "disagree": 0}, "mean_difference": 0.585, "mean_absolute_difference_as_percent_of_the_mean_size": 14.3, "mean_absolute_difference_in_changes_between_members_as_percent_of_their_mean_size": 150.0}}}, {"quantity": "the rigid work of separation, in J/m²", "methods_and_checks": ["The work of separation is the energy to part the crystal at a cut, per unit area, and so is the sum of the two new faces' energies. The rigid one moves the two sides apart with no atom relaxed, and the traction is its slope with the opening. r²SCAN relaxed a member in VASP 6.6.1 (a patched build), and any other functional is a single point on its structures, strained to its own lattice but for HSE06 and r²SCAN+rVV10. The main method missed its check against published measurements, most of them taken from abstracts or at second hand: Griffith's toughness was off by 64% (1.3 MPa√m) at the median of 12 measured planes of metallic crystals, and too low in 9, as plastic flow adds to the real one, and the order was right in 60% of the pairs whose measurements differ by over 30%. The plane of lowest toughness was one that is seen to cleave most readily in 36 of 47 crystals."], "members": [{"member": "NiSi", "note": "No wider cell was searched.", "r2SCAN": 4.28, "PBEsol": 4.48, "RPBE": 3.47, "r2SCAN+rVV10": 4.83}, {"member": "IrSi", "note": "No wider cell was searched. From either of two starts, a single point for PBEsol's value kept under half the moments of the state that it repeats, so it may be another magnetic state's. From either of two starts, a single point for RPBE's value kept under half the moments of the state that it repeats, so it may be another magnetic state's. r²SCAN gave the host's atoms at the faces moments of up to 0.25 μB, though the crystal isn't a magnet. It tends to overstate metals' magnetism.", "r2SCAN": 4.67, "PBEsol": 4.84, "RPBE": 3.87, "r2SCAN+rVV10": 5.3}], "agreement": {"margin": 0.03, "all methods": {"on_each_member's_sign": {"agree": 2, "disagree": 0}, "on_each_pair's_order": {"agree": 1, "disagree": 0}}, "PBEsol against r2SCAN": {"on_each_member's_sign": {"agree": 2, "disagree": 0}, "on_each_pair's_order": {"agree": 1, "disagree": 0}, "mean_difference": 0.185, "mean_absolute_difference_as_percent_of_the_mean_size": 4.1, "mean_absolute_difference_in_changes_between_members_as_percent_of_their_mean_size": 7.7}, "RPBE against r2SCAN": {"on_each_member's_sign": {"agree": 2, "disagree": 0}, "on_each_pair's_order": {"agree": 1, "disagree": 0}, "mean_difference": -0.805, "mean_absolute_difference_as_percent_of_the_mean_size": 18.0, "mean_absolute_difference_in_changes_between_members_as_percent_of_their_mean_size": 2.6}, "r2SCAN+rVV10 against r2SCAN": {"on_each_member's_sign": {"agree": 2, "disagree": 0}, "on_each_pair's_order": {"agree": 1, "disagree": 0}, "mean_difference": 0.59, "mean_absolute_difference_as_percent_of_the_mean_size": 13.2, "mean_absolute_difference_in_changes_between_members_as_percent_of_their_mean_size": 20.5}}}, {"quantity": "the peak of the rigid traction, in GPa", "methods_and_checks": ["The work of separation is the energy to part the crystal at a cut, per unit area, and so is the sum of the two new faces' energies. The rigid one moves the two sides apart with no atom relaxed, and the traction is its slope with the opening. r²SCAN relaxed a member in VASP 6.6.1 (a patched build), and any other functional is a single point on its structures, strained to its own lattice but for HSE06 and r²SCAN+rVV10. The main method missed its check against published measurements, most of them taken from abstracts or at second hand: Griffith's toughness was off by 64% (1.3 MPa√m) at the median of 12 measured planes of metallic crystals, and too low in 9, as plastic flow adds to the real one, and the order was right in 60% of the pairs whose measurements differ by over 30%. The plane of lowest toughness was one that is seen to cleave most readily in 36 of 47 crystals."], "members": [{"member": "NiSi", "note": "No wider cell was searched.", "r2SCAN": 31.9, "PBEsol": 32.1, "RPBE": 26.6, "r2SCAN+rVV10": 33.1}, {"member": "IrSi", "note": "No wider cell was searched. From either of two starts, a single point for PBEsol's value kept under half the moments of the state that it repeats, so it may be another magnetic state's. From either of two starts, a single point for RPBE's value kept under half the moments of the state that it repeats, so it may be another magnetic state's. r²SCAN gave the host's atoms at the faces moments of up to 0.25 μB, though the crystal isn't a magnet. It tends to overstate metals' magnetism.", "r2SCAN": 29.9, "PBEsol": 30.7, "RPBE": 26.5, "r2SCAN+rVV10": 31.4}], "agreement": {"margin": 0.3, "all methods": {"on_each_member's_sign": {"agree": 2, "disagree": 0}, "on_each_pair's_order": {"agree": 0, "disagree": 0, "too_close_to_tell": 1}}, "PBEsol against r2SCAN": {"on_each_member's_sign": {"agree": 2, "disagree": 0}, "on_each_pair's_order": {"agree": 1, "disagree": 0}, "mean_difference": 0.5, "mean_absolute_difference_as_percent_of_the_mean_size": 1.6, "mean_absolute_difference_in_changes_between_members_as_percent_of_their_mean_size": 30.0}, "RPBE against r2SCAN": {"on_each_member's_sign": {"agree": 2, "disagree": 0}, "on_each_pair's_order": {"agree": 0, "disagree": 0, "too_close_to_tell": 1}, "mean_difference": -4.35, "mean_absolute_difference_as_percent_of_the_mean_size": 14.1, "mean_absolute_difference_in_changes_between_members_as_percent_of_their_mean_size": 95.0}, "r2SCAN+rVV10 against r2SCAN": {"on_each_member's_sign": {"agree": 2, "disagree": 0}, "on_each_pair's_order": {"agree": 1, "disagree": 0}, "mean_difference": 1.35, "mean_absolute_difference_as_percent_of_the_mean_size": 4.4, "mean_absolute_difference_in_changes_between_members_as_percent_of_their_mean_size": 15.0}}}, {"quantity": "Griffith's toughness at its least, in MPa√m", "methods_and_checks": ["The work of separation is the energy to part the crystal at a cut, per unit area, and so is the sum of the two new faces' energies. The rigid one moves the two sides apart with no atom relaxed, and the traction is its slope with the opening. r²SCAN relaxed a member in VASP 6.6.1 (a patched build), and any other functional is a single point on its structures, strained to its own lattice but for HSE06 and r²SCAN+rVV10. The main method missed its check against published measurements, most of them taken from abstracts or at second hand: Griffith's toughness was off by 64% (1.3 MPa√m) at the median of 12 measured planes of metallic crystals, and too low in 9, as plastic flow adds to the real one, and the order was right in 60% of the pairs whose measurements differ by over 30%. The plane of lowest toughness was one that is seen to cleave most readily in 36 of 47 crystals."], "members": [{"member": "NiSi", "note": "No wider cell was searched.", "r2SCAN": 0.93}, {"member": "IrSi", "note": "No wider cell was searched. From either of two starts, a single point for PBEsol's value kept under half the moments of the state that it repeats, so it may be another magnetic state's. From either of two starts, a single point for RPBE's value kept under half the moments of the state that it repeats, so it may be another magnetic state's. r²SCAN gave the host's atoms at the faces moments of up to 0.25 μB, though the crystal isn't a magnet. It tends to overstate metals' magnetism.", "r2SCAN": 0.91}]}]}